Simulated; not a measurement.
{"series": "The resistance of the Σ67 (337)[1-10] symmetric tilt boundary in cubic conductors", "what_changes": "the conductor, and with it any crystal structure and the boundary's lowest form, such as which element lies on its plane", "about": "These values are gathered from the members' own records, and the series may have further members that aren't given here. A pair of members is compared in the methods that have both. The methods disagree on it if two put it in opposite orders, each by more than any stated margin, and it's otherwise too close to tell if one is within that margin. Signs are counted likewise. A percentage is null where the mean size is within the margin. Agreement between methods doesn't show that they're right.", "quantities": [{"quantity": "the specific resistance at 300 K, in fΩ m²", "methods_and_checks": [{"for": ["Cu (fcc)", "Ag (fcc)", "Al (fcc)", "Rh (fcc)"], "about": "Landauer transmission from plane-wave DFT, in r²SCAN, PBEsol and LAK (the meta-GGA of Lebeda, Aschebrock and Kümmel), across one flat, ordered boundary that r²SCAN relaxed from potentials' proposals. The resistance leaves out the perfect crystals' ballistic one. This method missed its lab check. As a share of what measured polycrystals show for each boundary crossed, which is itself uncertain by up to twofold, the median resistance of clean coincidence boundaries was about 90% in Al, 20% in Cu and 20% in Ni. Against less certain measurements it was about 50% in Au and 80% in Mo. Aluminium's coherent twin resisted 9 times as much as in its one measurement, in each of two programs. Earlier studies by this method missed too, as real boundaries in bulk metals resisted more than the calculated ones."}, {"for": ["Au (fcc)", "Ir (fcc)"], "about": "Landauer transmission from plane-wave DFT, in r²SCAN, PBEsol, LAK (the meta-GGA of Lebeda, Aschebrock and Kümmel) and PBEsol+SOC (with spin–orbit coupling), across one flat, ordered boundary that r²SCAN relaxed from potentials' proposals. The resistance leaves out the perfect crystals' ballistic one. This method missed its lab check. As a share of what measured polycrystals show for each boundary crossed, which is itself uncertain by up to twofold, the median resistance of clean coincidence boundaries was about 90% in Al, 20% in Cu and 20% in Ni. Against less certain measurements it was about 50% in Au and 80% in Mo. Aluminium's coherent twin resisted 9 times as much as in its one measurement, in each of two programs. Earlier studies by this method missed too, as real boundaries in bulk metals resisted more than the calculated ones."}, {"for": ["Co (fcc)", "Ni (fcc)"], "about": "The resistance leaves out the perfect crystals' ballistic one. In a magnet each spin's resistance is found alone, and the two are combined in parallel. This method missed its lab check. As a share of what measured polycrystals show for each boundary crossed, which is itself uncertain by up to twofold, the median resistance of clean coincidence boundaries was about 90% in Al, 20% in Cu and 20% in Ni. Against less certain measurements it was about 50% in Au and 80% in Mo. Aluminium's coherent twin resisted 9 times as much as in its one measurement, in each of two programs. Earlier studies by this method missed too, as real boundaries in bulk metals resisted more than the calculated ones."}, {"for": ["CoSi2 (fluorite)", "NiSi2 (fluorite)", "TiC (rock salt)", "TiN (rock salt)", "ZrN (rock salt)"], "about": "Landauer transmission from plane-wave DFT, in r²SCAN, PBEsol and LAK (the meta-GGA of Lebeda, Aschebrock and Kümmel), across one flat, ordered boundary that r²SCAN relaxed from potentials' proposals. The resistance leaves out the perfect crystals' ballistic one. We found no usable measurement of the resistance of a boundary or fault in such a compound. On elemental metals' clean boundaries this method missed its lab check, as in earlier studies, since real polycrystals resisted up to several times as much."}, {"for": ["HfN (rock salt)", "TaC (rock salt)"], "about": "Landauer transmission from plane-wave DFT, in r²SCAN, PBEsol, LAK (the meta-GGA of Lebeda, Aschebrock and Kümmel) and PBEsol+SOC (with spin–orbit coupling), across one flat, ordered boundary that r²SCAN relaxed from potentials' proposals. The resistance leaves out the perfect crystals' ballistic one. We found no usable measurement of the resistance of a boundary or fault in such a compound. On elemental metals' clean boundaries this method missed its lab check, as in earlier studies, since real polycrystals resisted up to several times as much."}, {"for": ["Pd (fcc)"], "about": "The resistance leaves out the perfect crystals' ballistic one. This method missed its lab check. As a share of what measured polycrystals show for each boundary crossed, which is itself uncertain by up to twofold, the median resistance of clean coincidence boundaries was about 90% in Al, 20% in Cu and 20% in Ni. Against less certain measurements it was about 50% in Au and 80% in Mo. Aluminium's coherent twin resisted 9 times as much as in its one measurement, in each of two programs. Earlier studies by this method missed too, as real boundaries in bulk metals resisted more than the calculated ones."}, {"for": ["Pt (fcc)"], "about": "The resistance leaves out the perfect crystals' ballistic one. This method missed its lab check. As a share of what measured polycrystals show for each boundary crossed, which is itself uncertain by up to twofold, the median resistance of clean coincidence boundaries was about 90% in Al, 20% in Cu and 20% in Ni. Against less certain measurements it was about 50% in Au and 80% in Mo. Aluminium's coherent twin resisted 9 times as much as in its one measurement, in each of two programs. Earlier studies by this method missed too, as real boundaries in bulk metals resisted more than the calculated ones."}], "members": [{"member": "Cu (fcc)", "note": "Few or none of the search's random starts led straight to this form, so a lower one may well exist. A lower candidate was set aside, since its grains had distorted to their middles or its relaxation hadn't ended. The bicrystal in which it was searched was distorted even in its grains' middles, so thicker grains may have another form. An atom moved by 0.3 Å in the last relaxation, so this form differs from the bicrystal's.", "r²SCAN": 0.0928, "PBEsol": 0.0922, "LAK": 0.096}, {"member": "Ag (fcc)", "note": "Few or none of the search's random starts led straight to this form, so a lower one may well exist. The bicrystal in which it was searched was distorted even in its grains' middles, so thicker grains may have another form. An atom moved by 0.3 Å in the last relaxation, so this form differs from the bicrystal's.", "r²SCAN": 0.0861, "PBEsol": 0.0936, "LAK": 0.0867}, {"member": "Al (fcc)", "note": "Few or none of the search's random starts led straight to this form, so a lower one may well exist.", "r²SCAN": 0.329, "PBEsol": 0.293, "LAK": 0.338}, {"member": "Au (fcc)", "note": "Few or none of the search's random starts led straight to this form, so a lower one may well exist. A lower candidate was set aside, since its grains had distorted to their middles or its relaxation hadn't ended. The bicrystal in which it was searched was distorted even in its grains' middles, so thicker grains may have another form. An atom moved by 0.2 Å in the last relaxation, so this form differs from the bicrystal's.", "r²SCAN": 0.104, "PBEsol": 0.114, "LAK": 0.0958, "PBEsol+SOC": 0.129}, {"member": "Co (fcc)"}, {"member": "CoSi2 (fluorite)", "note": "Few or none of the search's random starts led straight to this form, so a lower one may well exist. The bicrystal in which it was searched was distorted even in its grains' middles, so thicker grains may have another form. An atom moved by 0.2 Å in the last relaxation, so this form differs from the bicrystal's.", "r²SCAN": 1.46, "PBEsol": 1.38, "LAK": 1.53}, {"member": "HfN (rock salt)", "note": "In the transmission's longer slab r²SCAN leaves a force of 0.27 eV/Å on a relaxed atom.", "r²SCAN": 2.25, "PBEsol": 2.1, "LAK": 2.37, "PBEsol+SOC": 2.11}, {"member": "Ir (fcc)", "note": "In the transmission's longer slab r²SCAN leaves a force of 0.11 eV/Å on a relaxed atom.", "r²SCAN": 0.603, "PBEsol": 0.59, "LAK": 0.634, "PBEsol+SOC": 0.626}, {"member": "Ni (fcc)"}, {"member": "NiSi2 (fluorite)", "note": "Few or none of the search's random starts led straight to this form, so a lower one may well exist. The bicrystal in which it was searched was distorted even in its grains' middles, so thicker grains may have another form.", "r²SCAN": 2.6, "PBEsol": 2.24, "LAK": 2.92}, {"member": "Pd (fcc)"}, {"member": "Pt (fcc)"}, {"member": "Rh (fcc)", "note": "Few or none of the search's random starts led straight to this form, so a lower one may well exist.", "r²SCAN": 0.303, "PBEsol": 0.315, "LAK": 0.289}, {"member": "TaC (rock salt)", "note": "In the transmission's longer slab r²SCAN leaves a force of 0.32 eV/Å on a relaxed atom.", "r²SCAN": 1.83, "PBEsol": 1.78, "LAK": 1.8, "PBEsol+SOC": 1.77}, {"member": "TiC (rock salt)", "r²SCAN": 26.3, "PBEsol": 22.9, "LAK": 25.8}, {"member": "TiN (rock salt)", "r²SCAN": 1.68, "PBEsol": 1.63, "LAK": 1.7}, {"member": "ZrN (rock salt)", "note": "Few or none of the search's random starts led straight to this form, so a lower one may well exist. In the transmission's longer slab r²SCAN leaves a force of 0.24 eV/Å on a relaxed atom.", "r²SCAN": 2.14, "PBEsol": 2.0, "LAK": 2.2}]}]}